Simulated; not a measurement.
{"formula": "CsCN7", "space_group": "P2_12_12_1", "property": "surface energy and band edges", "of": {"face": "(1 1 0)", "termination": "N, with N (out of CsN) at 0.17 Å, 2 N (out of CN4) at 0.49 Å, 2 N (out of 3 N) at 0.81 Å, C at 1.05 Å, CsN at 1.48 Å, N (out of 3 N) at 1.91 Å, CN2 (out of CN4) at 2.15 Å, Cs (out of CsN) at 2.51 Å, N at 2.64 Å and N at 2.82 Å beneath it as cut"}, "method": {"name": "r²SCAN on a slab, with HSE06 for the band edges that are marked so", "program": "dft", "known_error": "In our tests on ten faces, ionisation energies were on average 0.4 eV off in HSE06 and 0.8 in r²SCAN, and up to 1.1 and 1.7 too low (MgO), and seven faces' affinities 0.3 and 0.4 eV off on average, and up to 0.9 and 1.2; the surface energy is untested."}, "notes": ["The band edges are the crystal's own, and leave out the face's states in the gap.", "The cut isn't flat, but goes round some atoms.", "The cut breaks 17.8 Cs–N (3.19 to 3.81 Å) bonds per nm², for the two new faces together.", "The slab is bare and stoichiometric. A learned potential (PET-OMat) chose its cut and starting positions, from which r²SCAN relaxed it, with its middle held. A reconstruction may have been missed.", "The remaining notes are on the crystal's structure and ground state.", "The gap in r²SCAN is typically 20 to 30% too narrow, by our tests."], "caution": "Some of these results are doubtful; see the notes after them.", "values": {"surface_energy_J_per_m2": 0.11, "ionisation_energy_eV": 6.1, "electron_affinity_eV": 2.46, "ionisation_energy_hse06_eV": 6.54, "electron_affinity_hse06_eV": 1.95, "gap_at_face_eV": 3.54, "filled_surface_states_above_valence_top_eV": 0.11, "tensile_surface_stress_averaged_over_directions_N_per_m": 0.1, "outer_atoms_move_out_from_slab_middle_A": {"N": -0.14}}, "structure": {"cell": {"a": 4.32, "b": 7.229, "c": 18.715}, "sites": [["Cs", "4a", 0.0808, 0.1415, 0.1723], ["C", "4a", 0.1746, 0.8425, 0.887], ["N", "4a", 0.0409, 0.0413, 0.4761], ["N", "4a", 0.0439, 0.4273, 0.9874], ["N", "4a", 0.0462, 0.0018, 0.8663], ["N", "4a", 0.0767, 0.6974, 0.8495], ["N", "4a", 0.1087, 0.1801, 0.4416], ["N", "4a", 0.1259, 0.2712, 0.6968], ["N", "4a", 0.1442, 0.4505, 0.6868]], "relaxed_in": "r²SCAN", "starting_structure": "a measured one from the Crystallography Open Database", "slab": {"atoms": 180, "thickness_A": 18.5, "surface_cell": {"a": 8.42, "b": 18.71, "gamma": 90.0}}}, "ground_state": {"method": "r²SCAN", "program": "dft", "energy_above_hull_meV_per_atom": 363, "magnetic_order": "none"}, "notes_on_the_results": {"notes": ["The face is weakly bound and r²SCAN lacks long-range dispersion forces, so its surface energy may be too low."]}, "run_times": {"this_property": ["The learned potential PET-OMat, first guess at the structure, which DFT may not use (36 atoms): 25 s on 4 vCPUs (AMD EPYC).", "The learned potential PET-OMat, screening and relaxations of candidate slabs, 5 runs: from 8 s (at most 128 atoms) to 21 min (at most 128 atoms, 9 faces) on 16 vCPUs (AMD EPYC), summing to 51 min.", "r²SCAN relaxation in a fixed cell, 7 runs (cell with vacuum): from 23 s (36 atoms, 12 k-points, 11 steps) to 4.4 min (216 atoms, 2 k-points, 7 steps) on 16 vCPUs (Intel Xeon), summing to 15 min.", "r²SCAN single point, 13 runs: from 18 s (36 atoms, 15 k-points, cell with vacuum) to 6.8 min (216 atoms, 6 k-points, cell with vacuum) on 16 vCPUs (Intel Xeon), summing to 25 min.", "r²SCAN single point, 2 runs (36 atoms): 31 s (6 k-points, cell with vacuum) and 49 s (30 k-points) on 4 vCPUs (Intel Xeon).", "r²SCAN single point with band energies, 3 runs (cell with vacuum): from 80 s (72 atoms, 15 k-points, bands at 26 k-points) to 8.0 min (216 atoms, 6 k-points, bands at 11 k-points) on 16 vCPUs (Intel Xeon), summing to 14 min.", "r²SCAN single point with band energies, 2 runs (36 atoms, bands at 1 k-point): 36 s (15 k-points) and 39 s (18 k-points) on 4 vCPUs (Intel Xeon).", "HSE06 single point with band energies (36 atoms, 15 k-points, bands at 4 k-points): 58 s on 16 vCPUs (Intel Xeon).", "HSE06 single point, 3 runs (cell with vacuum): from 67 s (36 atoms, 6 k-points) to 4.1 min (144 atoms, 2 k-points) on 16 vCPUs (Intel Xeon), summing to 8.1 min.", "Together these used 30 vCPU-hours.", "These runs were for 4 cuts of its faces together."]}}